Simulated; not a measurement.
{"formula": "LaAlTeO6", "space_group": "P-31c", "property": "elastic stiffness", "method": {"name": "r²SCAN, from the stresses under strains of about 1% with the atoms relaxed, at 0 K", "program": "dft", "known_error": "In our tests of r²SCAN on semiconductors and insulators without moments, the bulk modulus was typically 6% from the measured one (167 crystals), and the shear modulus 4%, mostly too high (57)."}, "notes": ["The constants are the independent ones, in Voigt's notation, with x along a and y in the plane of a and b.", "The first three moduli are a polycrystal's, as Hill's means of Reuss's and Voigt's bounds, and they give the sound speeds and the Debye temperature. The hydrostatic bulk modulus is a single crystal's, in the limit of zero pressure. The minimum conductivity is Cahill's estimate of what vibrations alone would carry in the same solid fully disordered, at high temperature, and isn't the crystal's.", "An elastically stable crystal can still have unstable vibrations.", "The values leave out spin–orbit coupling.", "The remaining notes are on the crystal's structure and ground state.", "The gap in r²SCAN is typically 20 to 30% too narrow, by our tests."], "values": {"bulk_modulus_GPa": 150, "shear_modulus_GPa": 66.0, "young_modulus_GPa": 173, "poisson_ratio": 0.31, "elastically_stable": true, "elastic_constants_GPa": {"C11": 282, "C12": 119, "C13": 93.3, "C33": 203, "C44": 62.4, "C15": 30.1}, "density_g_per_cm3": 5.54, "hydrostatic_bulk_modulus_GPa": 148, "bulk_modulus_bounds_GPa": [148, 153], "shear_modulus_bounds_GPa": [60.0, 71.9], "universal_anisotropy_index": 1.0, "bulk_over_shear_modulus": 2.28, "young_moduli_along_x_y_z_GPa": [187, 187, 160], "linear_compressibilities_along_x_y_z_per_TPa": [1.71, 1.71, 3.35], "longitudinal_sound_speed_km_per_s": 6.56, "transverse_sound_speed_km_per_s": 3.45, "mean_sound_speed_km_per_s": 3.86, "debye_temperature_K": 489, "minimum_lattice_thermal_conductivity_W_per_m_K": 1.4}, "structure": {"cell": {"a": 5.069, "c": 10.484}, "sites": [["La", "2b", 0, 0, 0], ["Al", "2c", "1/3", "2/3", 0.25], ["Te", "2d", "2/3", "1/3", 0.25], ["O", "12i", 0.0018, 0.3771, 0.1478]], "relaxed_in": "r²SCAN", "starting_structure": "a calculated one from the Alexandria database"}, "ground_state": {"method": "r²SCAN", "program": "dft", "energy_above_hull_meV_per_atom": 0, "magnetic_order": "none"}, "run_times": {"this_property": ["r²SCAN relaxation in a fixed cell for the elastic constants, 5 runs (18 atoms, 108 k-points): from 6 s (2 steps) to 20 s (5 steps) on 16 vCPUs (AMD EPYC), summing to 68 s."]}}